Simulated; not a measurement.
{"formula": "Sc6Sb5Se", "space_group": "C2/m", "property": "Bader charges", "method": {"name": "r²SCAN, with Bader's analysis of the density", "program": "our DFT code", "known_error": "In our tests on over 100 crystals, our DFT code's and VASP's mean charges of an element differed by 0.01 e in the median, and by about 0.3 e at most, in perchlorates, where our DFT code's match a calculation with all the electrons."}, "notes": ["A Bader charge is not an oxidation state: in a salt it's usually smaller, and in an alloy it also counts how the atoms share the space.", "Our own script averages the atoms' charges, and gives any maximum of the density on a bond between two like atoms of a non-metal or metalloid to those atoms.", "Electrons between the atoms, as in an electride, count as an atom's unless the density has a maximum there.", "The values leave out spin–orbit coupling."], "values": {"mean_charges_e": {"Sc": 1.59, "Sb": -1.62, "Se": -1.45}, "mean_basin_volumes_Å3": {"Sc": 12.2, "Sb": 38.0, "Se": 32.1}}, "structure": {"cell": {"a": 7.132, "b": 12.329, "c": 7.123, "beta": 109.55}, "sites": [["Sc", "4i", 0.2562, 0, 0.7501], ["Sc", "8j", 0.2451, 0.3364, 0.7453], ["Sb", "2a", 0, 0, 0], ["Sb", "4g", 0, 0.3306, 0], ["Sb", "4h", 0, 0.166, 0.5], ["Se", "2d", 0, 0.5, 0.5]], "relaxed_in": "r²SCAN", "starting_structure": "a calculated one from the Alexandria database"}, "ground_state": {"method": "r²SCAN", "program": "our DFT code", "energy_above_hull_meV_per_atom": 3, "magnetic_order": "none"}, "run_times": {"this_property": ["Our DFT code, r²SCAN single point with Bader charges (12 atoms, 288 k-points): 19 s on 16 vCPUs (AMD EPYC)."]}}